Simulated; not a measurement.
{"formula": "Co3FeS4", "space_group": "P-43m", "property": "electronic permittivity and Born charges", "method": {"name": "HSE06 perturbation theory, with the ions held, on the structure from r²SCAN", "program": "dft", "known_error": "In our tests of HSE06 on 15 magnetic insulators, beside four in which it gave no value or didn't finish, the electronic permittivity was typically 6% from the measured one, and no crystal's mean error was much over 10%, except in two compounds of Eu, whose values were 20 and 51% too high."}, "notes": ["HSE06, or a U, can also open a gap in a crystal that is really a metal, and an insulator's response then doesn't apply to it.", "The remaining notes are on the crystal's structure and ground state.", "Without a U, r²SCAN can turn an insulating sulfide or selenide with moments into a metal, as r²SCAN did GaV₄S₈ in our tests, though most such metals had no gap in HSE06 either.", "r²SCAN can give a metal moments that are too large, or that the real one lacks, and can choose the wrong order."], "caution": "Some of these results are doubtful; see the notes after them.", "values": {"electronic_permittivity": null, "refractive_index": null, "principal_refractive_indices": null, "birefringence": null, "reflectance_below_the_gap": null, "electronic_polarisability_Å3_per_formula_unit": null, "electronic_permittivity_tensor": null, "born_charges_e": null}, "structure": {"cell": {"a": 5.256}, "sites": [["Co", "3c", 0, 0.5, 0.5], ["Fe", "1b", 0.5, 0.5, 0.5], ["S", "4e", 0.2546, 0.2546, 0.2546]], "relaxed_in": "r²SCAN", "starting_structure": "a calculated one from the Alexandria database"}, "ground_state": {"method": "r²SCAN", "program": "dft", "energy_above_hull_meV_per_atom": 77, "magnetic_order": "ferrimagnetic"}, "notes_on_the_results": {"notes": ["No permittivity is given. In HSE06 this magnet came out with no gap, or almost none. Its states weren't searched in that functional, so that needn't be the lowest.", "The crystal has no gap in r²SCAN, and a separate run found one of 0.41 eV in HSE06. That gap is from a start with the d or f orbitals filled another way, which ends 21 meV per atom below the usual start, with no atom moved. A run from such a start needn't keep the magnetic order."]}, "run_times": {"this_property": ["HSE06 single point (8 atoms, 54 k-points, spin-polarised): 70 s on 16 vCPUs (Intel Xeon)."]}}